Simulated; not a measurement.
{"formula": "NiS", "space_group": "P6_3/mmc", "property": "relaxed structure and ground state", "method": {"name": "r²SCANh", "program": "dft", "in_general": "The crystal is relaxed with density functional theory in a plane-wave PAW code, using r²SCANh, a hybrid of r²SCAN with a tenth of exact exchange, with spin. DFT starts from a learned potential's guess (PET-MAD or PET-OMat) where that lies near the starting structure, and from the starting structure too where the guess goes far. A few collinear magnetic orders are tried wherever a moment survives, and the relaxation keeps the starting symmetry unless such an order lowers it. All this is at 0 K, for perfectly ordered crystals, without zero-point energy, spin–orbit coupling, a Hubbard U or long-range dispersion forces. Here r²SCAN relaxes each crystal first and searches its magnetic orders. r²SCANh then relaxes it again on a coarser k-mesh, and its energy is corrected to the usual mesh by the change that r²SCAN shows between the two. That leaves an error of about 2 meV per atom in an insulator, and up to 20 in a metal. Where both functionals give a crystal no moments and a gap of over 0.15 eV, and r²SCAN shows that the coarser mesh displaces its structure, that is corrected in the same way.", "caveats": ["Elemental Ni's magnetic order and energy are in doubt, since its d orbitals have several states. In our tests in HSE06, a ferromagnet of lower symmetry lay 0.05 eV per atom below the cubic one that was compared."]}, "notes": ["Elemental Ni's magnetic order and energy are in doubt, since its d orbitals have several states. In our tests in HSE06, a ferromagnet of lower symmetry lay 0.05 eV per atom below the cubic one that was compared."], "caution": "Some of these results are doubtful; see the notes after them.", "values": {"volume_Å3_per_atom": 14.4, "density_g_per_cm3": 5.23, "formation_energy_eV_per_atom": -0.712, "band_gap_eV": 1.9, "least_direct_gap_eV": 2.25, "magnetic_order": "antiferromagnetic", "net_spin_moment_μB_per_formula_unit": 0.0, "largest_atomic_spin_moment_μB": 1.41}, "structure": {"cell": {"a": 3.478, "c": 5.5}, "sites": [["Ni", "2a", 0, 0, 0], ["S", "2c", "1/3", "2/3", 0.25]], "relaxed_in": "r²SCANh", "starting_structure": "a measured one from the Crystallography Open Database", "before_relaxation": {"space_group": "P6_3/mmc", "cell": {"a": 3.439, "c": 5.351}, "sites": [["Ni", "2a", 0, 0, 0], ["S", "2c", "1/3", "2/3", 0.25]]}}, "measured": ["Measured at 300 K: a = 3.439 Å and c = 5.351 Å (Trahan et al., Physical Review B, 1970; COD 9009240). The relaxed volume is 5.1% larger."], "notes_on_the_results": {"notes": ["Relaxed NiS: space group P6_3/mmc, 4 atoms in the primitive cell, 14.40 Å³ per atom, 5.23 g/cm³", "Neighbours: Ni has 6 S at 2.43 Å and 2 Ni at 2.75 Å [NiS₆ octahedron]. S has 6 Ni at 2.43 Å.", "Formation energy: −0.712 eV per atom, from ferromagnetic fcc Ni (space group Fm-3m) and orthorhombic S₈ (space group Fddd).", "Magnetism: antiferromagnetic, with no net moment. Spins are opposed in all of the Ni–Ni pairs at 2.75 Å and in none at 3.48 Å. The spins form alternating (001) layers, 2.7 Å apart. The moments within atomic spheres, whose radii are about 0.4 of each atom's shortest bond and so grow with it, are Ni ±1.41 μB. r²SCAN searched the magnetic orders from 13 collinear starts, and its best with opposed spins was then relaxed in r²SCANh, as were parallel spins. In r²SCANh it lies 235 meV per Ni below them. In r²SCAN itself, the best order with opposed spins lies 272 meV per Ni below parallel spins.", "r²SCAN had relaxed the crystal to 14.04 Å³ per atom.", "In our tests HSE06 gave gaps of over 1 eV to several magnetic chalcogenides of V to Ni that may really be metals. So this one's gap may be false too, and its energy and structure are less sure than usual.", "Band gap (r²SCANh): 1.90 eV, indirect, from A to a point near k = (0.25, 0, 0.4). The least direct gap is 2.25 eV, at a point near k = (0.2, 0, 0.43). On this structure r²SCAN's gap is 0.70 eV, and its least direct gap is 1.02 eV. Here k is in the reciprocal axes of the conventional cell."], "on_the_method": {"caveats": ["In our tests HSE06 gave gaps of over 1 eV to several magnetic chalcogenides of V to Ni that may really be metals. So this one's gap may be false too, and its energy and structure are less sure than usual."]}}, "run_times": {"this_calculation": ["r²SCAN single point, 22 runs: from 4 s (4 atoms, 700 k-points, light settings) to 17 s (4 atoms, 4,332 k-points, spin-polarised) on 4 vCPUs (AMD EPYC), summing to 2.8 min.", "r²SCAN relaxation, 2 runs (4 atoms, spin-polarised, 6 steps): 12 s (486 k-points) and 16 s (968 k-points) on 4 vCPUs (AMD EPYC).", "r²SCAN relaxation, 2 runs (spin-polarised): 10 s (8 atoms, 360 k-points, 6 steps) and 13 s (4 atoms, 4,693 k-points, 4 steps) on 16 vCPUs.", "r²SCANh single point, 2 runs (4 atoms, spin-polarised): 6 s (144 k-points) and 57 s (245 k-points) on 16 vCPUs.", "PBEsol+U single point, 4 runs (4 atoms, 75 k-points, spin-polarised): 4 to 8 s each on 4 vCPUs (AMD EPYC), summing to 28 s.", "r²SCANh single point, 2 runs (4 atoms, 245 k-points, spin-polarised): 35 to 37 s each on 16 vCPUs.", "r²SCANh single point, with its SCF unconverged, 2 runs (4 atoms, 245 k-points, spin-polarised): 15 to 44 s each on 16 vCPUs.", "PBEsol+U single point, 3 runs (4 atoms, 75 k-points, spin-polarised): 2 to 12 s each on 4 vCPUs (AMD EPYC), summing to 16 s.", "PBEsol+U search for the lowest filling of the orbitals (4 atoms, 75 k-points, spin-polarised, light settings): 38 s on 4 vCPUs (AMD EPYC).", "r²SCANh relaxation (4 atoms, 245 k-points, spin-polarised, 5 steps): 37 s on 16 vCPUs (AMD EPYC).", "r²SCANh relaxation (4 atoms, 245 k-points, spin-polarised, 5 steps): 1.7 min on 16 vCPUs (AMD EPYC).", "r²SCAN single point with band energies, 2 runs (4 atoms, 847 k-points, spin-polarised): 8 s (bands at 86 k-points) and 11 s (bands at 257 k-points) on 4 vCPUs (AMD EPYC).", "r²SCANh single point with band energies (4 atoms, 144 k-points, bands at 7 k-points, spin-polarised): 11 s on 16 vCPUs (AMD EPYC).", "Together these used 2.0 vCPU-hours."]}}